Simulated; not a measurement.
{"formula": "BaS2O7", "space_group": "P-1", "property": "electronic permittivity and Born charges", "method": {"name": "HSE06 perturbation theory, with the ions held, on the structure from r²SCAN", "program": "dft", "known_error": "In our tests of HSE06 on 19 crystals without moments, the electronic permittivity was typically 2% from the measured one, and at worst 35% too low."}, "notes": ["The indices and the reflectance, at normal incidence, hold well below the gap and above the vibrations, and the polarisability is by Clausius and Mossotti's relation. A single permittivity is a mean over directions, and the single index and the reflectance follow from the mean electronic permittivity. The principal indices are listed lowest first, and the birefringence is their spread.", "Tensors have x along a and y in the plane of a and b, and a Born tensor is that of the atom at its site's listed position, with a row for each direction of the field. An element's sites are numbered in the structure's order.", "The structure's stability wasn't tested in HSE06.", "The remaining notes are on the crystal's structure and ground state.", "The gap in r²SCAN is typically 20 to 30% too narrow, by our tests."], "caution": "The crystal's structure or ground state is in some doubt; see the notes after the results.", "values": {"electronic_permittivity": 2.08, "refractive_index": 1.44, "principal_refractive_indices": [1.431, 1.443, 1.452], "birefringence": 0.021, "reflectance_below_the_gap": 0.033, "electronic_polarisability_Å3_per_formula_unit": 12.0, "electronic_permittivity_tensor": [[2.07, -0.02, -0.01], [-0.02, 2.09, -0.01], [-0.01, -0.01, 2.07]], "born_charges_e": [{"site": "Ba1", "mean": 2.82, "tensor": [[2.56, -0.16, -0.16], [-0.03, 3.04, -0.15], [0.03, -0.03, 2.85]]}, {"site": "Ba2", "mean": 2.66, "tensor": [[3.06, -0.03, 0.12], [-0.01, 1.97, -0.25], [-0.11, -0.46, 2.96]]}, {"site": "S1", "mean": 3.42, "tensor": [[3.27, -0.17, -0.15], [-0.05, 3.84, -0.17], [-0.03, -0.47, 3.17]]}, {"site": "S2", "mean": 3.31, "tensor": [[3.25, 0, -0.02], [-0.32, 3.51, 0.17], [-0.12, 0.65, 3.18]]}, {"site": "O1", "mean": -1.48, "tensor": [[-0.8, 0.05, 0.01], [0.04, -2.12, 1.14], [-0.01, 0.92, -1.52]]}, {"site": "O2", "mean": -1.25, "tensor": [[-1.61, -0.24, 0.57], [-0.13, -0.97, 0.16], [0.59, 0.29, -1.17]]}, {"site": "O3", "mean": -1.38, "tensor": [[-1.98, 0.15, -0.03], [0.33, -0.96, -0.27], [0.03, -0.31, -1.2]]}, {"site": "O4", "mean": -1.46, "tensor": [[-0.76, 0.27, -0.01], [0.27, -2.6, -0.28], [0.01, -0.36, -1.01]]}, {"site": "O5", "mean": -1.24, "tensor": [[-1.59, 0.3, -0.5], [0.17, -1.0, 0.16], [-0.57, 0.29, -1.14]]}, {"site": "O6", "mean": -1.26, "tensor": [[-1.25, 0, 0.48], [0.02, -0.83, 0.01], [0.5, -0.06, -1.69]]}, {"site": "O7", "mean": -1.41, "tensor": [[-1.34, -0.27, -0.33], [-0.31, -1.38, -0.72], [-0.37, -0.7, -1.51]]}]}, "structure": {"cell": {"a": 5.202, "b": 8.038, "c": 10.257, "alpha": 99.65, "beta": 103.44, "gamma": 108.95}, "sites": [["Ba", "1a", 0, 0, 0], ["Ba", "1h", 0.5, 0.5, 0.5], ["S", "2i", -0.007, 0.6942, 0.2783], ["S", "2i", 0.1703, 0.6917, 0.7803], ["O", "2i", 0.0018, 0.8039, 0.18], ["O", "2i", 0.195, 0.2939, 0.6408], ["O", "2i", -0.1075, 0.7036, 0.7744], ["O", "2i", 0.1736, 0.5161, 0.8345], ["O", "2i", 0.2658, 0.6976, 0.3536], ["O", "2i", 0.2116, 0.6646, 0.6448], ["O", "2i", 0.3993, 0.8399, 0.8903]], "relaxed_in": "r²SCAN", "starting_structure": "a guess, made by putting other elements into another crystal's structure, and relaxing or resizing it with learned potentials"}, "ground_state": {"method": "r²SCAN", "program": "dft", "energy_above_hull_meV_per_atom": 14, "magnetic_order": "none"}, "notes_on_the_results": {"notes": ["The remaining notes are on the crystal's structure and ground state.", "The crystal's relaxation moved far from the starting structure."]}, "run_times": {"this_property": ["HSE06 single point (20 atoms, 8 k-points): 12 s on 16 vCPUs (AMD EPYC).", "HSE06 DFPT permittivity and Born charges with their ground state (20 atoms, 8 k-points): 8.0 min on 16 vCPUs (AMD EPYC).", "Together these used 2.2 vCPU-hours."]}}